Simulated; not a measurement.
{"formula": "MgNi2O4", "space_group": "I4_1/a", "property": "a calculation that gave no result", "of": {"calculation": "magnetocrystalline anisotropy", "settings": {"functional": "r2SCAN", "self-consistent": false}}, "method": {"name": "magnetocrystalline anisotropy, for the crystal as relaxed in r²SCAN+U (U = 2.4 eV on Ni)", "program": "dft"}, "notes": ["The remaining notes are on the crystal's structure and ground state.", "In our tests on oxides, the gap in r²SCAN with a U missed measured ones by 0.5 eV on average, and was about as often too wide as too narrow.", "r²SCAN+U can choose the wrong magnetic order, or give one to a crystal that really has none.", "With a U, an order of the d orbitals can distort a crystal far more than it really does."], "structure": {"origin_choice": 2, "cell": {"a": 5.871, "c": 8.059}, "sites": [["Mg", "4a", 0, 0.25, 0.125], ["Ni", "8d", 0, 0, 0.5], ["O", "16f", 0.0266, 0.0212, 0.7339]], "relaxed_in": "r²SCAN+U (U = 2.4 eV on Ni)", "starting_structure": "a calculated one from the Materials Project"}, "ground_state": {"method": "r²SCAN+U", "program": "dft", "energy_above_hull_meV_per_atom": 33, "magnetic_order": "ferromagnetic"}, "notes_on_the_results": {"notes": ["The anisotropy is not settled, since second variation couldn't be solved, and self-consistent runs alone aren't made for an order of so low a symmetry. The finest k-mesh has 125 points, with a smearing of 0.05 eV.", "The remaining notes are on the crystal's structure and ground state.", "The crystal's relaxation began in space group C2/m with 14 atoms in the primitive cell, and ended within 0.03 Å of the higher symmetry of space group I4_1/a.", "Another structure of this formula, one from our own calculations in space group Imma, lies 30 meV per atom below the crystal."]}, "run_times": {"this_calculation": ["r²SCAN single point with force-theorem magnetic anisotropy, stopped by an error (14 atoms, 5×5×5 k-mesh, spin-polarised): 39 s on 16 vCPUs (AMD EPYC).", "r²SCAN single point (14 atoms, 5×5×5 k-mesh, spin-polarised): 27 s on 16 vCPUs (AMD EPYC).", "pymatgen, Ewald sums of magnetic dipoles: 1 s on 4 vCPUs (AMD EPYC).", "Together these used 18 vCPU-minutes."]}}